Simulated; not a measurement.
{"formula": "CaRhPd2Ga4", "space_group": "R-3m", "property": "electric field gradients and quadrupole couplings", "method": {"name": "r²SCAN", "program": "our DFT code", "known_error": "In our tests on 74 crystals, 83 quadrupole couplings of various elements lay typically 10% from the measured ones, and within 25% four times in five, though small ones can be far off."}, "notes": ["The gradients are for atoms at rest. Vzz is the tensor's principal value of largest size. A coupling is the size of eQVzz/h, for the isotope's tabulated quadrupole moment Q (Stone, IAEA, INDC(NDS)-0833, 2021). A site's number counts its element's sites in the structure's order.", "The gradient at Pd is what is left of large parts that cancel. In our repeats of gradients over 0.3 × 10²¹ V/m² that passed our other checks, our DFT code's and VASP's sizes differed by over a quarter at 3 of 36 sites of Pd and 12 of 55 of Pt."], "caution": "Some of these results are doubtful; see the notes after them.", "structure": {"cell": {"a": 4.221, "c": 27.218}, "sites": [["Ca", "3a", 0, 0, 0], ["Rh", "3b", 0, 0, 0.5], ["Pd", "6c", 0, 0, 0.233], ["Ga", "6c", 0, 0, 0.134], ["Ga", "6c", 0, 0, 0.4034]], "relaxed_in": "r²SCAN", "starting_structure": "a calculated one from the Alexandria database"}, "values": {"sites": {"Ca": {"Vzz_1e21_V_per_m2": 0.68, "asymmetry": 0.0, "isotope": "43Ca", "quadrupole_coupling_size_MHz": 0.67, "highest_NQR_line_MHz": 0.144}, "Rh": {"Vzz_1e21_V_per_m2": null}, "Pd": {"Vzz_1e21_V_per_m2": -1.12, "asymmetry": 0.0, "isotope": "105Pd", "quadrupole_coupling_size_MHz": 17.8, "highest_NQR_line_MHz": 5.34}, "Ga1": {"Vzz_1e21_V_per_m2": 7.22, "asymmetry": 0.0, "Vzz_axis": "along c (towards a neighbouring Pd)", "isotope": "69Ga", "quadrupole_coupling_size_MHz": 29.8, "highest_NQR_line_MHz": 14.9}, "Ga2": {"Vzz_1e21_V_per_m2": -3.05, "asymmetry": 0.0, "Vzz_axis": "along c (towards a neighbouring Rh)", "isotope": "69Ga", "quadrupole_coupling_size_MHz": 12.6, "highest_NQR_line_MHz": 6.31}}}, "ground_state": {"method": "r²SCAN", "program": "our DFT code", "energy_above_hull_meV_per_atom": 89, "magnetic_order": "none"}, "notes_on_the_results": {"notes": ["In 10²¹ V/m², Vzz comes out as −0.53 (asymmetry 0.00) at Rh. That isn't given as a value, since it changes much with the k-points.", "By Löwdin's projections, Ga1's p orbital along the axis of Vzz holds 0.63 electrons, and the two across it 0.76 each on average; Ga2's p orbital along the axis of Vzz holds 0.82 electrons, and the two across it 0.72 each on average. These counts move charge from anions to cations, so they compare only between sites with like neighbours, and to about 0.03 electron. In our tests an imbalance of under 0.2 electron followed the gradient poorly.", "At Ca and Pd, a coarser mesh of k-points may change the gradient by up to a quarter, or by 0.04 × 10²¹ V/m² where it is small."]}, "run_times": {"this_property": ["Our DFT code, r²SCAN single point with electric field gradients (8 atoms, 3,267 k-points): 14 s on 16 vCPUs (AMD EPYC).", "Our DFT code, r²SCAN single point with electric field gradients (8 atoms, 1,350 k-points): 18 s on 4 vCPUs (AMD EPYC).", "Our DFT code, r²SCAN single point (8 atoms, 722 k-points): 25 s on 4 vCPUs (Intel Xeon).", "Together these used 6.6 vCPU-minutes."]}}